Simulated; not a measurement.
{"formula": "Ca2PtZn3Ge4", "space_group": "P-4m2", "property": "plasma frequency and Fermi velocity", "method": {"name": "r²SCAN", "program": "The DFT code and BoltzTraP2 26.3.1", "known_error": "In our tests on 28 metals, its plasma frequencies missed the measured ones by 13% in the median and were mostly too high, most of all in the magnets Fe and FeSn, at 1.7 and 2.6 times the measured."}, "notes": ["BoltzTraP2 interpolated the bands from 4752 irreducible k-points. The sums over the Fermi surface are at 300 K, without spin–orbit coupling. The plasma frequency is Drude's, unscreened. All electrons are taken to have one mean free path λ, which isn't calculated. Correlations that make electrons heavier are left out."], "structure": {"cell": {"a": 4.218, "c": 10.641}, "sites": [["Ca", "2g", 0, 0.5, 0.2408], ["Pt", "1a", 0, 0, 0], ["Zn", "1b", 0.5, 0.5, 0], ["Zn", "2g", 0, 0.5, 0.6379], ["Ge", "1c", 0.5, 0.5, 0.5], ["Ge", "1d", 0, 0, 0.5], ["Ge", "2g", 0, 0.5, 0.8664]], "relaxed_in": "r²SCAN", "starting_structure": "a calculated one from the Alexandria database"}, "values": {"plasma_frequency_eV": 4.8, "rms_fermi_velocity_1e5_m_per_s": 6.97, "resistivity_times_mean_free_path_1e-16_ohm_m2": 16.2, "lowest_plasma_frequency_eV": 3.53, "highest_plasma_frequency_eV": 5.32, "resistivity_times_mean_free_path_along_best_axis_1e-16_ohm_m2": 13.9, "resistivity_times_mean_free_path_along_worst_axis_1e-16_ohm_m2": 24.3}, "ground_state": {"method": "r²SCAN", "program": "dft", "energy_above_hull_meV_per_atom": 69, "magnetic_order": "none"}, "notes_on_the_results": {"notes": ["The plasma frequency is 5.32 eV in the ab plane and 3.53 along c, with a root mean square of 4.80. On their own k-mesh, these sums have 0.34 states per eV and atom at the Fermi level.", "The resistivity times λ is 13.9 × 10⁻¹⁶ Ω m² in the ab plane and 24.3 along c, with a harmonic mean of 16.2."]}, "run_times": {"this_property": ["r²SCAN single point with band energies (10 atoms, 256 k-points, bands at 50 k-points): 24 s on 4 vCPUs (AMD EPYC).", "r²SCAN single point with band energies, 12 runs (10 atoms, 256 k-points): from 14 s (bands at 126 k-points) to 59 s (bands at 1,768 k-points) on 16 vCPUs (AMD EPYC), summing to 6.7 min.", "BoltzTraP2, band interpolation and Boltzmann transport, 5 runs (10 atoms): from 8 s (4 bands, 50 irreducible k-points) to 47 s (5 bands, 1,768 irreducible k-points) on 4 vCPUs (AMD EPYC), summing to 90 s.", "BoltzTraP2, band interpolation and Boltzmann transport (10 atoms, 5 bands, 4,752 irreducible k-points): 2.1 min on 32 vCPUs (Intel Xeon).", "Together these used 3.0 vCPU-hours."]}}